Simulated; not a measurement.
{"material": "amorphous Al₉₅Hf₅ oxide", "family": "amorphous high-κ oxides", "design": {"base": "Al", "second": "Hf", "second_percent": 5, "third": null, "third_percent": 0, "fourth": null, "fourth_percent": 0, "nitrogen": 0}, "nominal_atomic_percent": {"Al": 37.62, "Hf": 1.98, "O": 60.4}, "method": "The learned potential PET-MAD-S 1.6 cooled 6 melts of about 101 atoms (starting temperature 3000 to 3400 K) at 66 to 76 K/ps, with its pressure corrected to DFT's, to 45% of their starting temperature, and then to 300 K in a few ps. r²SCAN+rVV10 then relaxed each glass's atoms and volume at 0 K. Springs kept the hot anions from pairing. So fast a quench leaves more disorder than a real glass has, and the composition may really crystallise or unmix. VASP then calculated the cells in r²SCAN+rVV10 at one k-point, without spin. A cell counts as relaxed if no force is over 0.15 eV/Å. A learned potential proposes how the ions follow a strain or a field, and directions in which it slides are pinned. That can leave one cell's modulus a fifth too high. The moduli are Voigt's averages, an upper bound. Neighbours are counted within 1.32 times the cation's usual distance to its three nearest anions, and their means are over the cations. The mean bond length averages each kind of bond's median. The formation energy is from the elements' crystals and molecules, whose runs had their own cutoff and k-meshes, with no correction. The electrons' responses are plain r²SCAN's. The spectrum is of independent electrons on a finer mesh, with the empty bands raised by HSE06's shift. Tauc's line is fitted where α is 30,000 to 200,000 per cm, and no gap is given where it ends well below the cells' lowest transitions. The index is at 633 nm, from ε∞ in a finite field, with that spectrum's dispersion.", "check_against_measurements": {"summary": "Against measurements on dense films and bulk glasses of oxides and oxynitrides, this method's mean error, and its root-mean-square error in a change, were: density 1% low and 5% (45 cases); Young's modulus 18% low and 21% (29 cases); index 1% high and 3% (34 cases); dielectric constant κ 3% low and 37% (76 cases); Tauc gap 13% low and 23% (31 cases, and 1 with no value). Over amorphous materials of all sorts, they were 1% high and 2% for 50 bond lengths, and 1% high and 13% for 53 coordination numbers. No formation energy or thermal conductivity was compared.", "properties": {"density": {"bar": "met", "least_change_taken_as_resolved": "12%"}, "Young's modulus": {"bar": "missed, with an error in a change of 21% (23% among films), against a bar of 11% and 64% for predicting no change", "least_change_taken_as_resolved": "26%"}, "refractive index": {"bar": "missed, with an error in a change of 4.1% among films, against a bar of 3.5% and 19% for predicting no change", "least_change_taken_as_resolved": "7%"}, "dielectric constant κ": {"bar": "missed, with an error in a change of 37% (45% among films), against a bar of 15% and 90% for predicting no change", "least_change_taken_as_resolved": "57%"}, "Tauc gap": {"bar": "missed, with an error in a change of 23%, against a bar of 9% and 39% for predicting no change", "least_change_taken_as_resolved": "26%"}, "mean bond length": {"bar": "missed, with an error in a change of 2.7% among films, against a bar of 2% and 22% for predicting no change", "least_change_taken_as_resolved": "4%"}, "mean coordination number": {"bar": "missed, with an error in a change of 13% (15% among films), against a bar of 10% and 69% for predicting no change", "least_change_taken_as_resolved": "17%"}}}, "density_g_per_cm3": {"mean": 3.628, "standard_error": 0.035, "cells": 6}, "youngs_modulus_gpa": {"mean": 170.985, "standard_error": 4.805, "cells": 6}, "refractive_index": {"mean": 1.701, "standard_error": 0.006, "cells": 4}, "static_dielectric_constant": {"mean": 8.562, "standard_error": 0.377, "cells": 4}, "tauc_gap_ev": {"mean": 5.806, "standard_error": 0.039, "cells": 4}, "mean_coordination": {"mean": 4.717, "standard_error": 0.049, "cells": 6}, "mean_bond_length_angstrom": {"mean": 1.831, "standard_error": 0.004, "cells": 6}, "formation_energy_ev_per_atom": {"mean": -3.255, "standard_error": 0.007, "cells": 6}, "reuss_lower_bound_on_youngs_modulus_gpa": 158.718, "neighbours": {"Al": {"O": {"number": 4.632, "median_distance_angstrom": 1.811}}, "Hf": {"O": {"number": 6.333, "median_distance_angstrom": 2.108}}, "O": {"Al": {"number": 2.885, "median_distance_angstrom": 1.811}, "Hf": {"number": 0.208, "median_distance_angstrom": 2.108}}}, "spectrum": {"note": "Near and below the gap it includes the defect states that so fast a quench leaves.", "photon_energy_ev": [4.8, 5.3, 5.8, 6.3, 6.8, 7.3, 7.8, 8.3, 8.8], "epsilon_2": [0.0, 0.003, 0.025, 0.125, 0.287, 0.532, 0.832, 1.134, 1.361]}, "notes_on_the_results": {"remarks": ["HSE06's highest filled and lowest empty levels at Γ, which may be a defect's, lie 5.14, 5.09, 5.39, 5.62 eV apart in the cells. It puts the six levels on each side of the gap 1.19 eV further apart, on average, than r²SCAN does.", "Tauc's line is fitted to the cells' mean r²SCAN spectrum of independent electrons, raised by that much, where α is 30,000 to 200,000 cm⁻¹. α first reaches 10,000 cm⁻¹ at 6.15 eV and 100,000 cm⁻¹ at 7.35 eV.", "The cells' own indices are 1.700, 1.686, 1.703, 1.713, and those cells' mean density is 3.599 g/cm³."]}, "run_times": ["melt and quench on the learned potential PET-MAD-S 1.6 (with VASP's single points, to correct its pressure), 6 runs (101 atoms): 2,754 to 8,887 s each on 4 vCPUs (AMD EPYC, Intel Xeon).", "r²SCAN+rVV10 relaxation in VASP, 6 runs (101 atoms): 248 to 354 s each on 16 vCPUs (AMD EPYC, Intel Xeon).", "r²SCAN response to a field in VASP, 4 runs (101 atoms): 515 to 737 s each on 16 vCPUs (AMD EPYC, Intel Xeon).", "r²SCAN+rVV10 force constants in VASP, 4 runs (101 atoms): 408 to 792 s each on 16 vCPUs (AMD EPYC).", "r²SCAN+rVV10 elastic constants in VASP, 6 runs (101 atoms): 553 to 1,425 s each on 16 vCPUs (AMD EPYC, Intel Xeon).", "HSE06 levels in VASP, 4 runs (101 atoms): 92 to 135 s each on 16 vCPUs (AMD EPYC).", "r²SCAN optical spectrum in VASP, 4 runs (101 atoms): 349 to 609 s each on 16 vCPUs (AMD EPYC, Intel Xeon)."]}